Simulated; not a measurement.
{"film": "amorphous In–Ga oxide (In:Ga = 3:1)", "defect": "a doubly ionised oxygen vacancy", "series": "Oxygen vacancies in whole cells of amorphous In–Ga–Zn oxides, from film to film", "method": "Plane-wave PAW DFT in our DFT code, at the one k-point (¼, ¼, ¼) and at the film's own fixed lattice. r²SCAN found the structures, with the middle of a smooth cutoff at 330 eV in the searches and then at 540 eV. HSE06, DD-PBE0 and HISS are single points at those structures, at 510 eV. DD-PBE0 has 1/ε∞ = 0.255 of exact exchange, by the film's calculated ε∞, and HISS is a double range-separated hybrid. An even number of electrons was relaxed without spin, and then tested for a lower magnetic state in r²SCAN, but not in the hybrids. \"HSE06, relaxed\" has each structure converged again in HSE06. The search alone was at the k-point (½, ½, ½). A site is named by the metals about its O in the perfect film. A vacancy's site is the O's place that is left over when all O are matched to those by the least movement. The vacancy was relaxed at every O, and again with each near O halfway into it. Further starts came from a learned potential, which relaxed nine hard shakes at every O, and annealed the 16 lowest sites for 16 ps at up to 900 K. The neutral vacancy was relaxed at every O and about the lowest ionised forms, with metals drawn together, but had no anneal of its own, which may raise the level. A neutral form counts only if it keeps its electrons, though one that gives them to the conduction band may lie lower. A minimum or a hop wasn't kept if its atoms that move over 0.5 Å (16 or more, for a neutral form) form a chain across the cell, and so join their own images. A glass can relax for good when it's disturbed. So at low or limiting minima the defect was undone and the film relaxed, and any gain of over 0.05 eV was added back there, and at each minimum that is nearer to that film than to the first. That test can miss a gain, so a low site may still owe some of its depth to one. It can also find a gain that a form hadn't taken, which puts that form too high. A vacancy's O was put back in its own place and in other holes, 24 of them for the lowest sites. Hops between those minima were then tried in rounds, the likeliest to carry the flow first, by nudged elastic bands, and each saddle was converged and relaxed down both sides. It gets the lesser of their gains, and lies no lower than either. A converged elastic band also joins its own ends, at its top, and a low one that failed to was run longer, with twice the images. A band can step over a narrow saddle or a gain, or pass through a minimum or a hop that spans the cell, and so may join its ends too low. A minimum's chain across the cell was counted from the first film. But once the search had ended, up to two refused minima of charge +2 were tested further, if they lay over 0.05 eV under the lowest and had no chain as counted from a film that had relaxed for good. Each was kept if it stayed that low after more tests for a gain, and also after allowing for its change against plain vacancies in a cell four times as large. A gain that those tests found was also added back at any kept minimum that is nearer to its film than to every earlier one. The long-range barrier is the top of the lowest way that was found from a site to its own periodic image, over the cell's lowest site, without the zero-point energy. The diffusivity D is that of one defect in equilibrium on the whole periodic network, as the mean of three axes. The search aims at the lowest way in any direction, so D is often that of one channel, which repeats from cell to cell. Rates are from harmonic transition-state theory with quantum modes and no thermal expansion, times Skodje and Truhlar's tunnelling factor for a parabolic barrier. A prefactor is one saddle's rate divided by exp(−barrier/kT), so it includes the zero-point energy, which the barrier leaves out. Every method's rate has r²SCAN's prefactor, in which any other mode within 15 cm⁻¹ of zero counts as 15. The modes are the whole cell's, at the search's settings. A site's share of the time includes its vibrations' free energy, and a rate from the lowest site counts only for that site's share. Only the sites and saddles that matter most were converged at 540 eV, and have their own hybrids and modes. The rest keep the search's energies, moved as those moved on average, though a hybrid can reorder them by a few tenths of an eV. A linear fit of ours, of the hybrids' energies to interatomic distances, then picked any further minima of charge +2 that a hybrid might put under the lowest, and up to three of those were converged too. One was passed over if it lay in another relaxed film, or if its own or a neighbour's undoing showed a gain in r²SCAN, or by that fit one of over half its depth in a hybrid. No value is the fit's. It also picked saddles to converge, where their assumed heights made a hybrid's way across seem too low or too high. A step's free energy is never taken as lower than that of either end. Where unconverged minima more than halved D in that way, the weightiest were converged too. A missed hop would make D too low, and a missed deeper site too high. A real film also has rarer and deeper sites than one cell, and other defects that trap, so fewer defects should move more slowly there. A formation energy has the Fermi level at the same method's conduction edge, with the atoms at rest, counts O from ½O₂ and H from ½H₂, and has Kumagai and Oba's correction for a charge's images, as the mean over the cell's converged structures at that charge. The level is the Fermi level at which the lowest forms that were found at the two charges tie, wherever they lie in the cell. It's counted from that edge, so one in the gap is negative. D is the vacancy's, as the net flow of O that it carries, and not a tracer's. D at the edge is for the Fermi level at the conduction edge, if the ionised vacancy freely becomes the cell's lowest neutral one, which is assumed not to move. That one's hops would raise it, and a lower neutral form would lower it. It leaves out the charge +1, and the change in vibrations between those two. In, Ga and Zn count as bonded to O within 2.65, 2.35 and 2.5 Å, and to H within 2.45, 2.2 and 2.25. A bond to O is broken or made if it passes that by 0.15 Å on both sides. Each quantity is over those cells that have it. Without the gains that were added back, r²SCAN's mean barrier in the search would be 1.50 eV and not 1.40.", "film's_making": "The film is modelled by 8 cubic, periodic and stoichiometric cells of 180 atoms, with no surface and no hydrogen of their own. A learned potential cooled each from a melt, at 10 K/ps from 1,900 to 700 K, at no pressure. r²SCAN relaxed the cells to zero pressure, though a cube keeps a shear stress of about 1 GPa, and aged them: it put a vacancy (neutral, and +2) or a proton at each O, or a hydride beside each metal atom, relaxed, undid that and relaxed again, and kept any form that was over 0.04 eV lower with no O–O or metal–metal bond. A wider search can still find lower ones. A sputtered or ALD film isn't made so, and its structure may differ.", "known_errors": {"sites": "In six cells of different compositions, r²SCAN's search for the ionised vacancy went on with more starts at every O, about 65% more hops and a longer anneal at 1,000 K, which lowered the lowest site in two, by 0.05 and 0.15 eV (2 and 10% of the long-range barrier). None of those cells was of lowered density. A minimum that is nearer to several relaxed films than to the first takes the greatest of their gains, which may be too much. At the search's own sites every method takes r²SCAN's gain, which the lowest has in about a third of the cells. Some of a site's depth in a hybrid may be a gain of the film's that r²SCAN lacks. The remaining tests were of defects at single sites in such films. Forms in five compositions were relaxed again in cells eight times as large, in r²SCAN at the lower cutoff and with no new search. Some bare vacancies then gave their electrons to the band, and fell by 0.4 to 1.5 eV (30% of r²SCAN's gap or more), so the small cell can hold forms that a film wouldn't. They were all three neutral ones whose filled level lay within 0.3 eV of the conduction edge, three of 13 from there to 0.7, and seven of nine at +1 within 0.6, but none of 13 deeper forms. With electrons kept at the defect, 39 levels moved by 0.05 eV (root mean square; 4% of that gap), and 81 formation energies by 0.06, but 20 others, in which more than five atoms move over 0.5 Å, by 0.18 (15%). At the same structures, 16 r²SCAN levels differed in VASP by 0.04 eV, and 40 formation energies by 0.07 (root mean squares; 3 and 5% of the gap). From each method's conduction edge, 29 levels lay on average 0.57 eV higher in r²SCAN than in the RPA with G₀W₀'s edge, and 0.40 higher in HSE06 (19 and 14% of G₀W₀'s gap). DD-PBE0's and HISS's differed from the RPA's by 2 and 5% of it (root mean squares), though their gaps are 17% wider.", "diffusion": "An ionised vacancy's change fills much of so small a cell, so one cell's figures are rough. In six cells of different compositions, r²SCAN's search went on with more starts at every O, about 65% more hops and a longer anneal at 1,000 K. That found a lower way across in three, by 0.10 to 0.32 eV, and moved the barrier by 0.13 eV (root mean square; 9%) and D at 300 °C by 0.9 of a decade. In 12 cells the lowest site and the two weightiest saddles were converged again in a cell eight times as large, in r²SCAN at the lower cutoff and with no new search. The heights of 19 saddles moved by 0.27 eV (root mean square; 19% of the mean barrier), and by up to 0.8, while 5 didn't converge. None of those cells was of lowered density. A minimum that is nearer to several relaxed films than to the first takes the greatest of their gains, which may be too much. At the search's own sites every method takes r²SCAN's gain, which the lowest has in about a third of the cells. Some of a site's depth in a hybrid may be a gain of the film's that r²SCAN lacks. The remaining tests were of single hops in such films. At the full cutoff and with opposite finite differences, 12 hops' r²SCAN prefactors moved by 0.08 of a decade (root mean square; 20%), but the harmonic approximation itself wasn't tested. At the same structures, 31 r²SCAN barriers differed in VASP by 0.05 eV (root mean square; 6%). Against the RPA at the same structures, 36 barriers of defects with H were on average 12% lower in r²SCAN, and 7 to 8% in HSE06 and DD-PBE0, while HISS's scattered by 12%. For 24 of bare vacancies, the root mean square difference was 5% in HSE06 and DD-PBE0, 10% in r²SCAN and 14% in HISS."}, "lab_check": {"sites": "We found no measured thermodynamic level or formation energy of this defect in an amorphous film, so those and their trends with composition are unchecked. In crystalline ZnO, each method makes the vacancy deep, with no stable +1 charge, as is observed. Its filled level's depth there was 32% (1.0 eV) less than its absorption peak's energy in HSE06, which misses our bar of 0.8 eV, and 9 to 11% less in DD-PBE0 and HISS. With no bar set, 53 neutral vacancies' filled levels in amorphous InGaZnO₄ were compared with the mean optical depths of states in two sorts of transistor, which were put down to vacancies only by comparison with DFT. On average HSE06's were 17 and 31% too shallow, DD-PBE0's 36 and 13% too deep, and HISS's within 15%. HSE06's gap of amorphous InGaZnO₄ is 21% under measured ones, and DD-PBE0's and HISS's are 8 to 9% over.", "diffusion": "We found no measured barrier or rate that is known to be this defect's, so these values are unchecked. Models of films' anneals and transistors' drift that were built on like calculations have missed their tests against measurements."}, "density_g/cm³": 6.51, "cells": 8, "the level (+2/0) between a cell's lowest forms, from the conduction edge, in eV": {"cells": 8, "mean": {"r²SCAN": 0.67, "HSE06": 0.51, "DD-PBE0": 0.19, "HISS": 0.24, "HSE06, relaxed": 0.47}, "standard_deviation": {"r²SCAN": 0.1, "HSE06": 0.12, "DD-PBE0": 0.12, "HISS": 0.16, "HSE06, relaxed": 0.12}, "least": {"r²SCAN": 0.5, "HSE06": 0.36, "DD-PBE0": 0.04, "HISS": -0.01, "HSE06, relaxed": 0.33}, "most": {"r²SCAN": 0.85, "HSE06": 0.69, "DD-PBE0": 0.37, "HISS": 0.48, "HSE06, relaxed": 0.66}, "note": "In 1 of those cells it rests on a trap that is shallow in r²SCAN, and half or more of such forms ionised in a larger cell."}, "a cell's lowest formation energy at charge +2, with the Fermi level at the conduction edge, in eV": {"cells": 8, "mean": {"r²SCAN": 1.22, "HSE06": 1.28, "DD-PBE0": 1.93, "HISS": 2.15, "HSE06, relaxed": 1.34}, "standard_deviation": {"r²SCAN": 0.2, "HSE06": 0.24, "DD-PBE0": 0.24, "HISS": 0.27, "HSE06, relaxed": 0.24}, "least": {"r²SCAN": 1.0, "DD-PBE0": 1.55, "HISS": 1.71}, "most": {"r²SCAN": 1.58, "HSE06": 1.65, "DD-PBE0": 2.32, "HISS": 2.62, "HSE06, relaxed": 1.72}}, "a cell's lowest formation energy at charge 0, with the Fermi level at the conduction edge, in eV": {"cells": 8, "mean": {"r²SCAN": 2.56, "HSE06": 2.29, "DD-PBE0": 2.31, "HISS": 2.64, "HSE06, relaxed": 2.29}, "standard_deviation": {"r²SCAN": 0.21, "HSE06": 0.12, "DD-PBE0": 0.12, "HISS": 0.13, "HSE06, relaxed": 0.12}, "least": {"r²SCAN": 2.27, "HSE06": 2.12, "DD-PBE0": 2.14, "HSE06, relaxed": 2.1}, "most": {"HSE06": 2.47, "DD-PBE0": 2.48, "HISS": 2.86, "HSE06, relaxed": 2.46}}, "the long-range barrier at charge +2, in eV": {"cells": 8, "mean": {"r²SCAN": 1.41, "HSE06": 1.43, "DD-PBE0": 1.44, "HISS": 1.59, "HSE06, relaxed": 1.44}, "standard_deviation": {"r²SCAN": 0.13, "HSE06": 0.21, "DD-PBE0": 0.21, "HISS": 0.25, "HSE06, relaxed": 0.22}, "least": {"r²SCAN": 1.3, "HSE06": 1.18, "DD-PBE0": 1.19, "HISS": 1.3, "HSE06, relaxed": 1.17}, "most": {"r²SCAN": 1.65, "HSE06": 1.75, "DD-PBE0": 1.76, "HISS": 1.95, "HSE06, relaxed": 1.76}}, "D's activation energy from 100 to 400 °C, in eV": {"cells": 8, "mean": {"r²SCAN": 1.39, "HSE06": 1.41, "DD-PBE0": 1.41, "HISS": 1.56, "HSE06, relaxed": 1.42}, "standard_deviation": {"r²SCAN": 0.14, "HSE06": 0.21, "DD-PBE0": 0.21, "HISS": 0.26, "HSE06, relaxed": 0.2}, "least": {"r²SCAN": 1.26, "HSE06": 1.11, "DD-PBE0": 1.12, "HISS": 1.23, "HSE06, relaxed": 1.16}, "most": {"r²SCAN": 1.7, "HSE06": 1.72, "DD-PBE0": 1.74, "HISS": 1.96, "HSE06, relaxed": 1.71}}, "the formation energy at charge +2 at the top of the lowest way of hops across a cell, with the Fermi level at the conduction edge, in eV": {"cells": 8, "mean": {"r²SCAN": 2.63, "HSE06": 2.71, "DD-PBE0": 3.37, "HISS": 3.75, "HSE06, relaxed": 2.79}, "standard_deviation": {"r²SCAN": 0.17, "HSE06": 0.22, "DD-PBE0": 0.22, "HISS": 0.27, "HSE06, relaxed": 0.24}, "least": {"r²SCAN": 2.38, "HSE06": 2.41, "DD-PBE0": 3.07, "HISS": 3.35, "HSE06, relaxed": 2.48}, "most": {"r²SCAN": 2.89, "HSE06": 3.0, "DD-PBE0": 3.67, "HISS": 4.06, "HSE06, relaxed": 3.16}}, "log10 of D, in cm²/s, at 100 °C": {"cells": 8, "mean": {"r²SCAN": -20.1, "HSE06": -20.4, "DD-PBE0": -20.4, "HISS": -22.2, "HSE06, relaxed": -20.5}, "standard_deviation": {"r²SCAN": 2.5, "HSE06": 2.6, "DD-PBE0": 2.6, "HISS": 3.1, "HSE06, relaxed": 2.6}}, "log10 of D, in cm²/s, at 200 °C": {"cells": 8, "mean": {"r²SCAN": -16.1, "HSE06": -16.4, "DD-PBE0": -16.4, "HISS": -17.7, "HSE06, relaxed": -16.4}, "standard_deviation": {"r²SCAN": 2.2, "HSE06": 2.1, "DD-PBE0": 2.1, "HISS": 2.4, "HSE06, relaxed": 2.1}}, "log10 of D, in cm²/s, at 300 °C": {"cells": 8, "mean": {"r²SCAN": -13.6, "HSE06": -13.8, "DD-PBE0": -13.8, "HISS": -14.8, "HSE06, relaxed": -13.8}, "standard_deviation": {"r²SCAN": 1.9, "HSE06": 1.7, "DD-PBE0": 1.8, "HISS": 1.9, "HSE06, relaxed": 1.8}}, "log10 of D, in cm²/s, at 400 °C": {"cells": 8, "mean": {"r²SCAN": -11.7, "HSE06": -11.9, "DD-PBE0": -12.0, "HISS": -12.8, "HSE06, relaxed": -11.9}, "standard_deviation": {"r²SCAN": 1.7, "HSE06": 1.5, "DD-PBE0": 1.5, "HISS": 1.6, "HSE06, relaxed": 1.6}}, "log10 of D at the edge, in cm²/s, at 100 °C": {"cells": 8, "mean": {"r²SCAN": -20.1, "HSE06": -20.4, "DD-PBE0": -20.4, "HISS": -22.2, "HSE06, relaxed": -20.5}, "standard_deviation": {"r²SCAN": 2.5, "HSE06": 2.6, "DD-PBE0": 2.6, "HISS": 3.1, "HSE06, relaxed": 2.6}}, "log10 of D at the edge, in cm²/s, at 200 °C": {"cells": 8, "mean": {"r²SCAN": -16.1, "HSE06": -16.4, "DD-PBE0": -16.4, "HISS": -17.7, "HSE06, relaxed": -16.4}, "standard_deviation": {"r²SCAN": 2.2, "HSE06": 2.1, "DD-PBE0": 2.1, "HISS": 2.4, "HSE06, relaxed": 2.1}}, "log10 of D at the edge, in cm²/s, at 300 °C": {"cells": 8, "mean": {"r²SCAN": -13.6, "HSE06": -13.8, "DD-PBE0": -13.8, "HISS": -14.8, "HSE06, relaxed": -13.8}, "standard_deviation": {"r²SCAN": 1.9, "HSE06": 1.7, "DD-PBE0": 1.7, "HISS": 1.9, "HSE06, relaxed": 1.8}}, "log10 of D at the edge, in cm²/s, at 400 °C": {"cells": 8, "mean": {"r²SCAN": -11.7, "HSE06": -11.9, "DD-PBE0": -12.0, "HISS": -12.8, "HSE06, relaxed": -11.9}, "standard_deviation": {"r²SCAN": 1.7, "HSE06": 1.5, "DD-PBE0": 1.5, "HISS": 1.6, "HSE06, relaxed": 1.6}}, "r²SCAN's_energy_at_charge_+2_after_a_plain_relaxation,_over_its_cell's_mean,_by_the_metals_about_the_O_eV": {"In3": "-0.13, with a standard deviation of 0.65 over 129 sites", "In4": "-0.01, with a standard deviation of 0.68 over 221 sites", "In3Ga": "0.03, with a standard deviation of 0.71 over 203 sites", "InGa2": "0.03, with a standard deviation of 0.70 over 65 sites", "In2Ga2": "0.04, with a standard deviation of 0.85 over 45 sites", "In2Ga": "0.06, with a standard deviation of 0.73 over 185 sites"}}